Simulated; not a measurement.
{"material": "amorphous SiO₂/largely crystalline HfO₂ with an oxide layer of 50% Sr and 50% Ta", "family": "dipole layers between amorphous silica and largely crystalline hafnia", "design": {"dopant": "Ta", "codopant": "Sr", "share": 50}, "added_cations_1e14_per_cm2": {"Sr": 3.63, "Ta": 3.63}, "method": "Learned potentials made this structure. NEP89 quenched the two films, and PET-MAD relaxed them, and then, with every mass set to 25 u, melted the middle of the stack at 5000 K, held it at 3200 K for 4.5 ps, cooled it to 1400 K in 9 ps and then to 100 K, and relaxed it. r²SCAN at 500 eV (PAW, Γ point, dipole correction) then relaxed it for up to 12 steps, towards 0.12 eV/Å. Atoms tagged 0 stayed where the potentials put them, and those tagged 2 moved as one body. The undoped stacks' and crystalline oxides' values were calculated beforehand in the DFT code, with the same PAW files. A threshold shift is the vacuum step of a blank, which is the same stack with a layer of HfO₂, less this stack's.", "check_against_measurements": "This method missed its check: for six elements, differences between mean shifts were 0.32 V off, where 0.25 was allowed and predicting no change gives 0.44. That supports a large change's direction, and not its size. The other quantities are unchecked. Measured with Sr alone, in other stacks: the most negative of five caps of unknown dose (Kirsch et al., Applied Physics Letters, 2008), whose shifts were 0.25 to 0.6 V in size (Sivasubramani et al., VLSI Symposium 2007).", "limits": "There is no silicon channel, gate metal or fixed charge, and the layer was put at the interface by hand. The potentials have no explicit long-range electrostatics. PET-MAD's energies favour large dipoles more than r²SCAN's do, so it probably exaggerates differences between layers. The slab's free faces can set its gap. The melt's height is fixed by an assumed volume for each oxide, which the added thickness mostly repeats.", "note": "This is one small glass. Its step scatters from glass to glass by 0.6 to 1.2 V, depending on the layer, so only the mean of many is a prediction. A state's shares are as the DFT code divides it among the atoms, and another division would give other shares.", "zero_of_the_shifts": "The blank only adds HfO₂ to HfO₂, which should shift nothing, yet its vacuum step lies 0.26 ± 0.05 V from that of the stack with no layer, for an unknown cause. So the zero of these shifts is unsure by about that much, and those from the blank were mostly more negative than the measured ones.", "threshold_shift_of_all_cells_V": {"mean": -0.627, "standard_error": 0.074, "cells": 128, "mean_from_the_stack_with_no_layer": -0.362}, "r2SCAN": {"vacuum_step_hafnia_less_silica_eV": -0.096, "slab_gap_eV": 3.961, "highest_filled_state_shares": {"O": 0.95, "Si": 0.0, "Hf": 0.04, "Sr": 0.0, "Ta": 0.0}, "lowest_empty_state_shares": {"O": 0.38, "Si": 0.02, "Hf": 0.06, "Sr": 0.01, "Ta": 0.52}, "threshold_shift_V": -1.512, "largest_force_left_eV_per_angstrom": 0.718, "dopants": {"Sr": {"effective_coordination_number": 5.93, "oxygen_bond_angstrom": 2.568, "share_of_its_oxygens_on_Si": 0.52, "share_of_its_oxygens_on_Hf": 0.24}, "Ta": {"effective_coordination_number": 4.45, "oxygen_bond_angstrom": 1.913, "share_of_its_oxygens_on_Si": 0.19, "share_of_its_oxygens_on_Hf": 0.44}}, "Si_O_Si_bridges": 44, "oxygens_on_one_Si": 8, "O_O_bonds": 0}, "structure_from_the_learned_potentials": {"cell_angstrom": [10.5, 10.5, 29.0], "elements": "O O O Si O Si O Si O O O Si Si O Si O Si O O Si O O O Si Si O O O Si Si O Si O Si O Si O Si O Si O O Si O Si O O O O Si O O O O O O O O O O Si O Si O Si O O O O O Si O Hf Hf O Hf O O O O O O Hf O Hf Hf O Hf O Hf O O O O O Hf Hf Hf O O Hf O Hf O O O O Hf Hf O O O Hf O O O Hf O O Hf O O O Hf O O O O O O Hf O Hf O O O Hf O O Hf O O Hf O O O O Sr O O O Sr Ta Ta Sr Ta O O Ta O Sr O O O O O", "tags": "1110100110100011111010010000001110010101011001001011010100111100100011102221121221221211112211121112121211212121221211222122212121112122121212211111111111111111111111", "positions_angstrom": [[2.371, 5.911, 9.706], [3.904, 2.122, 11.448], [4.289, 0.312, 9.528], [3.048, 6.274, 8.297], [6.022, 6.123, 9.93], [3.704, 4.766, 5.832], [3.866, 1.414, 7.342], [4.402, 0.636, 11.085], [1.281, 9.178, 12.655], [5.513, 8.206, 5.217], [6.595, 4.253, 11.876], [8.765, 9.824, 6.15], [5.03, 0.634, 8.159], [2.208, 0.648, 5.393], [2.39, 8.98, 11.478], [5.934, 0.297, 11.456], [5.674, 7.332, 8.88], [8.113, 9.508, 11.205], [8.422, 1.372, 9.723], [8.962, 6.721, 6.341], [1.396, 8.288, 15.686], [8.94, 5.704, 7.621], [10.147, 10.12, 5.306], [2.604, 5.964, 11.303], [7.987, 1.631, 8.137], [7.657, 6.452, 5.371], [0.04, 3.918, 8.778], [5.44, 9.821, 7.268], [5.764, 9.775, 5.661], [8.961, 4.293, 8.417], [3.456, 10.139, 11.935], [6.531, 9.281, 11.225], [0.993, 1.361, 9.165], [3.611, 1.467, 5.742], [2.461, 5.691, 5.229], [5.838, 8.578, 14.136], [8.666, 0.412, 7.34], [0.342, 4.32, 12.373], [1.766, 6.825, 7.476], [0.93, 10.233, 8.973], [6.324, 6.992, 7.415], [7.892, 4.34, 9.621], [3.838, 3.48, 10.504], [6.371, 1.542, 8.209], [6.106, 6.777, 5.809], [9.891, 0.829, 11.818], [8.414, 3.063, 7.487], [5.112, 5.533, 5.406], [1.934, 9.404, 9.982], [1.471, 6.856, 5.867], [6.111, 8.633, 9.784], [9.989, 9.771, 9.521], [4.819, 0.511, 5.065], [1.306, 5.651, 12.186], [8.879, 8.308, 6.746], [5.239, 3.641, 9.71], [3.632, 4.993, 7.452], [3.628, 3.132, 5.42], [3.049, 7.51, 11.595], [0.864, 3.191, 11.193], [9.156, 0.142, 10.602], [6.045, 8.335, 12.472], [1.202, 9.896, 5.812], [1.726, 8.403, 5.332], [6.438, 4.574, 10.325], [1.096, 9.805, 7.416], [4.09, 7.516, 8.496], [7.354, 10.024, 5.333], [9.343, 4.718, 12.066], [2.662, 3.27, 9.414], [1.076, 2.94, 9.604], [10.402, 6.494, 5.599], [4.118, 9.44, 23.501], [9.375, 9.435, 23.513], [5.265, 0.687, 23.935], [2.9, 9.398, 19.764], [9.58, 4.141, 19.948], [0.338, 2.435, 22.116], [9.983, 10.355, 14.738], [5.59, 5.939, 22.116], [5.261, 4.19, 23.93], [2.134, 4.223, 20.174], [4.114, 5.937, 23.5], [8.121, 2.436, 21.93], [5.698, 0.893, 18.759], [1.456, 0.687, 22.398], [6.95, 4.263, 20.243], [0.298, 7.835, 17.932], [1.892, 1.903, 18.117], [8.5, 5.728, 19.88], [0.341, 9.437, 22.118], [8.116, 5.939, 21.929], [1.627, 0.611, 20.299], [7.623, 5.061, 14.991], [3.333, 0.333, 15.152], [1.45, 7.686, 22.394], [5.92, 4.238, 18.39], [2.853, 2.354, 19.729], [5.56, 1.004, 16.693], [2.824, 0.692, 23.873], [0.391, 0.671, 18.609], [0.018, 7.682, 23.928], [2.8, 6.106, 19.72], [5.26, 7.688, 23.931], [1.74, 6.489, 18.071], [4.125, 0.543, 19.912], [8.079, 0.688, 23.891], [5.584, 7.8, 18.762], [4.115, 2.437, 23.502], [4.095, 7.822, 20.115], [2.864, 5.934, 21.911], [7.685, 5.462, 17.986], [1.452, 4.185, 22.395], [2.869, 9.448, 21.913], [4.609, 2.798, 18.895], [5.596, 9.44, 22.121], [8.519, 2.43, 19.75], [6.097, 7.162, 16.981], [2.821, 4.188, 23.869], [9.372, 2.433, 23.512], [0.336, 5.934, 22.112], [9.47, 7.508, 19.454], [8.075, 7.688, 23.886], [6.706, 4.188, 22.412], [0.018, 4.184, 23.93], [7.063, 2.422, 18.294], [2.868, 2.435, 21.912], [9.565, 9.654, 18.02], [2.822, 7.689, 23.863], [6.995, 0.75, 20.302], [8.35, 9.416, 19.746], [9.371, 7.188, 16.607], [9.37, 5.933, 23.511], [6.787, 9.579, 18.439], [8.074, 4.186, 23.886], [8.124, 9.445, 21.93], [3.181, 9.154, 16.177], [0.022, 0.684, 23.933], [1.585, 7.792, 20.272], [6.71, 0.688, 22.415], [9.578, 2.013, 18.009], [5.595, 2.438, 22.122], [6.705, 7.688, 22.413], [4.686, 5.759, 18.912], [6.047, 10.208, 14.224], [4.304, 2.836, 14.32], [7.009, 7.644, 20.218], [8.3, 2.6, 12.5], [0.478, 3.425, 13.683], [4.198, 9.174, 17.925], [5.266, 5.717, 13.851], [8.282, 0.894, 16.301], [7.673, 6.515, 16.205], [5.741, 4.204, 14.623], [7.745, 6.333, 12.714], [0.237, 8.77, 14.219], [9.503, 0.619, 20.151], [6.78, 2.304, 14.531], [5.117, 1.226, 14.945], [7.115, 7.807, 14.77], [1.468, 1.431, 13.17], [4.424, 8.31, 14.881], [3.646, 4.732, 11.523], [5.449, 4.345, 16.438], [9.576, 7.534, 13.724], [1.66, 9.477, 18.033]]}, "structure_after_r2SCAN": {"cell_angstrom": [10.5, 10.5, 29.0], "elements": "O O O Si O Si O Si O O O Si Si O Si O Si O O Si O O O Si Si O O O Si Si O Si O Si O Si O Si O Si O O Si O Si O O O O Si O O O O O O O O O O Si O Si O Si O O O O O Si O Hf Hf O Hf O O O O O O Hf O Hf Hf O Hf O Hf O O O O O Hf Hf Hf O O Hf O Hf O O O O Hf Hf O O O Hf O O O Hf O O Hf O O O Hf O O O O O O Hf O Hf O O O Hf O O Hf O O Hf O O O O Sr O O O Sr Ta Ta Sr Ta O O Ta O Sr O O O O O", "tags": "1110100110100011111010010000001110010101011001001011010100111100100011102221121221221211112211121112121211212121221211222122212121112122121212211111111111111111111111", "positions_angstrom": [[2.381, 5.941, 9.723], [3.908, 2.17, 11.412], [4.197, 0.316, 9.477], [3.048, 6.274, 8.297], [6.08, 6.233, 9.921], [3.704, 4.766, 5.832], [3.866, 1.414, 7.342], [4.393, 0.688, 11.021], [1.348, 9.227, 12.753], [5.513, 8.206, 5.217], [6.694, 4.533, 11.928], [8.765, 9.824, 6.15], [5.03, 0.634, 8.159], [2.208, 0.648, 5.393], [2.407, 9.034, 11.557], [5.994, 0.482, 11.167], [5.678, 7.395, 8.846], [8.149, 9.552, 11.108], [8.46, 1.411, 9.701], [8.962, 6.721, 6.341], [1.801, 8.804, 15.569], [8.94, 5.704, 7.621], [10.147, 10.12, 5.306], [2.682, 6.022, 11.323], [7.987, 1.631, 8.137], [7.657, 6.452, 5.371], [0.04, 3.918, 8.778], [5.44, 9.821, 7.268], [5.764, 9.775, 5.661], [8.961, 4.293, 8.417], [3.53, 10.181, 11.921], [6.555, 9.454, 11.027], [1.051, 1.39, 9.136], [3.611, 1.467, 5.742], [2.461, 5.691, 5.229], [6.034, 9.003, 13.877], [8.666, 0.412, 7.34], [0.362, 4.414, 12.281], [1.766, 6.825, 7.476], [0.983, 10.251, 8.98], [6.324, 6.992, 7.415], [7.891, 4.347, 9.629], [3.878, 3.531, 10.489], [6.371, 1.542, 8.209], [6.106, 6.777, 5.809], [9.971, 0.873, 11.729], [8.414, 3.063, 7.487], [5.112, 5.533, 5.406], [1.928, 9.44, 10.044], [1.471, 6.856, 5.867], [6.175, 8.748, 9.608], [10.016, 9.796, 9.46], [4.819, 0.511, 5.065], [1.474, 5.621, 12.292], [8.879, 8.308, 6.746], [5.325, 3.693, 9.773], [3.632, 4.993, 7.452], [3.628, 3.132, 5.42], [3.091, 7.568, 11.587], [0.943, 3.242, 11.162], [9.217, 0.175, 10.548], [6.0, 8.579, 12.251], [1.202, 9.896, 5.812], [1.726, 8.403, 5.332], [6.468, 4.702, 10.353], [1.096, 9.805, 7.416], [4.09, 7.516, 8.496], [7.354, 10.024, 5.333], [9.496, 4.979, 11.727], [2.718, 3.318, 9.378], [1.13, 2.969, 9.578], [10.402, 6.494, 5.599], [4.611, 10.159, 23.088], [9.868, 10.154, 23.1], [5.758, 1.406, 23.522], [3.45, 10.119, 19.403], [10.072, 4.858, 19.574], [0.831, 3.154, 21.703], [10.131, 10.58, 14.56], [6.083, 6.658, 21.703], [5.754, 4.909, 23.517], [2.654, 4.933, 19.773], [4.607, 6.656, 23.087], [8.614, 3.154, 21.517], [6.182, 1.604, 18.376], [1.949, 1.406, 21.985], [7.437, 4.968, 19.792], [0.908, 8.527, 17.736], [2.41, 2.618, 17.707], [8.958, 6.406, 19.449], [0.834, 10.156, 21.705], [8.609, 6.658, 21.516], [2.136, 1.337, 19.897], [7.913, 5.638, 14.566], [3.618, 0.885, 14.833], [1.944, 8.405, 21.981], [6.411, 4.923, 17.901], [3.363, 3.072, 19.32], [5.912, 1.567, 16.334], [3.318, 1.411, 23.46], [0.884, 1.408, 18.237], [0.511, 8.401, 23.515], [3.36, 6.789, 19.32], [5.753, 8.407, 23.518], [2.271, 7.1, 17.694], [4.635, 1.269, 19.552], [8.572, 1.407, 23.478], [6.085, 8.508, 18.356], [4.608, 3.156, 23.09], [4.616, 8.51, 19.755], [3.356, 6.653, 21.498], [8.31, 6.027, 17.453], [1.945, 4.904, 21.982], [3.362, 10.167, 21.5], [5.124, 3.512, 18.512], [6.089, 10.159, 21.708], [8.993, 3.146, 19.344], [6.76, 7.779, 16.645], [3.314, 4.908, 23.456], [9.866, 3.152, 23.1], [0.829, 6.653, 21.7], [9.936, 8.176, 19.091], [8.568, 8.407, 23.473], [7.199, 4.907, 21.999], [0.51, 4.903, 23.517], [7.547, 3.094, 17.848], [3.361, 3.154, 21.499], [10.118, 10.343, 17.709], [3.314, 8.408, 23.45], [7.5, 1.472, 19.896], [8.846, 10.131, 19.348], [9.926, 8.02, 16.187], [9.863, 6.652, 23.099], [7.295, 10.296, 18.046], [8.568, 4.906, 23.473], [8.618, 10.164, 21.517], [3.54, 9.765, 15.932], [0.515, 1.403, 23.52], [2.058, 8.514, 19.794], [7.203, 1.408, 22.002], [10.073, 2.735, 17.615], [6.088, 3.156, 21.709], [7.198, 8.407, 22.0], [5.212, 6.472, 18.467], [6.192, 10.648, 13.818], [4.658, 3.374, 13.96], [7.494, 8.354, 19.803], [8.467, 2.793, 12.195], [0.159, 3.434, 13.533], [4.698, 9.858, 17.591], [5.428, 6.298, 13.56], [8.697, 1.692, 15.939], [8.234, 7.113, 15.726], [6.05, 4.777, 14.159], [8.059, 6.79, 12.281], [0.255, 8.863, 14.404], [10.002, 1.369, 19.775], [7.122, 2.733, 14.215], [5.442, 1.755, 14.587], [7.433, 8.346, 14.353], [1.414, 1.444, 13.187], [4.711, 8.737, 14.74], [3.76, 4.812, 11.471], [5.835, 4.844, 16.013], [9.787, 7.518, 13.678], [2.191, 10.209, 17.694]]}, "run_times": ["melt and quench of 2 cells with the learned potential PET-MAD, 64 runs (166 atoms): 3,141 to 6,192 s each on 4 vCPUs (AMD EPYC).", "r²SCAN relaxation, 128 runs (166 atoms): 117 to 1,399 s each on 16 vCPUs (AMD EPYC, Intel Xeon).", "HSE06 single point, 4 runs (166 atoms): 472 to 750 s each on 16 vCPUs (AMD EPYC, Intel Xeon)."]}